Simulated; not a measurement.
{"formula": "Rb3Nb2AsSe11", "space_group": "Cc", "property": "relaxed structure and ground state", "method": {"name": "r²SCAN+rVV10", "program": "dft", "in_general": "The crystal is relaxed with density functional theory in a plane-wave PAW code, using r²SCAN+rVV10, with spin. That is r²SCAN, a meta-GGA functional, with the nonlocal rVV10 term for dispersion forces. DFT starts from a learned potential's guess (PET-MAD or PET-OMat) where that lies near the starting structure, and from the starting structure too where the guess goes far. A few collinear magnetic orders are tried wherever a moment survives, and the relaxation keeps the starting symmetry unless such an order lowers it. All this is at 0 K, for perfectly ordered crystals, without zero-point energy, spin–orbit coupling or a Hubbard U."}, "structure": {"cell": {"a": 15.099, "b": 13.216, "c": 10.045, "beta": 99.97}, "sites": [["Rb", "4a", 0, 0.0676, 0], ["Rb", "4a", 0.1114, 0.4211, 0.7562], ["Rb", "4a", 0.2482, 0.0783, 0.6703], ["Nb", "4a", 0.1993, 0.2283, 0.2735], ["Nb", "4a", 0.3822, 0.2957, 0.0871], ["As", "4a", 0.4641, 0.1577, 0.8219], ["Se", "4a", 0.0334, 0.168, 0.6738], ["Se", "4a", 0.0882, 0.3101, 0.0775], ["Se", "4a", 0.1176, 0.343, 0.4311], ["Se", "4a", 0.1298, 0.0792, 0.3315], ["Se", "4a", 0.2028, 0.2056, 0.0145], ["Se", "4a", 0.296, 0.4635, 0.0263], ["Se", "4a", 0.3052, 0.4059, 0.2493], ["Se", "4a", 0.3307, 0.2514, 0.4792], ["Se", "4a", 0.3679, 0.1613, 0.2927], ["Se", "4a", 0.3948, 0.3198, 0.8294], ["Se", "4a", 0.3943, 0.1, 0.0102]], "relaxed_in": "r²SCAN+rVV10", "starting_structure": "a measured one from the Crystallography Open Database", "before_relaxation": {"space_group": "Cc", "cell": {"a": 15.111, "b": 13.242, "c": 10.041, "beta": 99.77}, "sites": [["Rb", "4a", 0, 0.0679, 0], ["Rb", "4a", 0.1149, 0.4234, 0.7541], ["Rb", "4a", 0.2502, 0.0785, 0.6734], ["Nb", "4a", 0.2013, 0.2259, 0.2726], ["Nb", "4a", 0.3851, 0.2929, 0.0881], ["As", "4a", 0.4683, 0.157, 0.822], ["Se", "4a", 0.0344, 0.1689, 0.6731], ["Se", "4a", 0.0906, 0.3072, 0.0764], ["Se", "4a", 0.1208, 0.3407, 0.4305], ["Se", "4a", 0.131, 0.0796, 0.3308], ["Se", "4a", 0.2054, 0.2043, 0.0143], ["Se", "4a", 0.2986, 0.4602, 0.025], ["Se", "4a", 0.3064, 0.4039, 0.2467], ["Se", "4a", 0.3319, 0.2492, 0.4788], ["Se", "4a", 0.3697, 0.1599, 0.2932], ["Se", "4a", 0.3976, 0.3171, 0.8299], ["Se", "4a", 0.4001, 0.0993, 0.0108]]}}, "values": {"volume_Å3_per_atom": 29.03, "density_g_per_cm3": 4.66, "formation_energy_eV_per_atom": -0.872, "cohesive_energy_eV_per_atom": 3.74, "band_gap_eV": 1.43, "least_direct_gap_eV": 1.5, "magnetic_order": "none"}, "measured": ["Measured at an unlisted temperature: a = 15.111 Å, b = 13.242 Å, c = 10.041 Å and β = 99.77° (Do and Kanatzidis, Journal of Alloys and Compounds 381, 41, 2004; COD 1536471). The relaxed volume is 0.3% smaller. In the measured cell, the relaxed fractional coordinates put every atom within 0.06 Å of its measured place."], "notes_on_the_results": {"notes": ["Relaxed Rb₃Nb₂AsSe₁₁: space group Cc, 34 atoms in the primitive cell, 29.03 Å³ per atom, 4.66 g/cm³", "Neighbours: Rb1 has 11 Se at 3.41 to 4.18 Å and 2 Nb at 4.17 and 4.27 Å [1 more Se at 4.44 Å]. Rb2 has 10 Se at 3.44 to 3.97 Å and 1 As at 3.96 Å [1 more Se at 4.20 Å]. Rb3 has 10 Se at 3.34 to 4.08 Å and 1 As at 3.51 Å [2 more Se at 4.50 to 4.61 Å]. Nb1 has 7 Se at 2.35 to 2.87 Å [distorted NbSe₇ pentagonal bipyramid]. Nb2 has 7 Se at 2.35 to 2.93 Å [distorted NbSe₇ pentagonal bipyramid]. As has 3 Se (2 at 2.39 and 1 at 2.44 Å) and 2 Rb at 3.51 and 3.96 Å. Se1 and Se4 have 1 Nb at 2.35 Å and 4 Rb at 3.34 to 3.65 Å. Se2 has 1 Se at 2.38 Å, 1 Nb at 2.59 Å (Se–Se–Nb 64°) and 3 Rb (1 at 3.51, 1 at 3.62 and 1 at 3.97 Å). Se3 has 1 As at 2.39 Å, 1 Nb at 2.65 Å (As–Se–Nb 104°) and 2 Rb at 3.44 and 3.57 Å. Se5 has 1 Se at 2.38 Å, 2 Nb at 2.63 and 2.93 Å and 4 Rb at 3.55 to 4.08 Å. Se6 and Se8 have 1 Se at 2.35 to 2.37 Å, 1 Nb at 2.59 to 2.62 Å (Se–Se–Nb 63 to 64°) and 2 Rb at 3.36 to 3.58 Å. Se7 and Se9 have 1 Se at 2.35 to 2.37 Å, 2 Nb at 2.60 to 2.87 Å and 2 Rb at 3.54 to 3.91 Å. Se10 and Se11 have 1 As at 2.39 to 2.44 Å, 1 Nb at 2.65 to 2.71 Å (As–Se–Nb 89 to 92°) and 3 Rb at 3.74 to 4.18 Å. The shortest Nb–Nb distance is 3.70 Å.", "Formation energy: −0.872 eV per atom, from bcc Rb (space group Im-3m), bcc Nb (space group Im-3m), grey As (space group R-3m) and trigonal Se (space group P3_121).", "Magnetism: no moments survive from a start with parallel spins.", "Band gap (r²SCAN+rVV10): 1.43 eV, indirect, from Γ to a point near k = (0.88, 0.06, −0.54). The least direct gap is 1.50 eV, at a point near k = (0.67, 0, 0.42). Here k is in the reciprocal axes of the conventional cell."]}, "run_times": {"this_calculation": ["The learned potential PET-MAD, first guess at the structure, which DFT may not use (34 atoms): 11 s on 4 vCPUs (AMD EPYC).", "r²SCAN+rVV10 single point, 2 runs (34 atoms): 26 s (12 k-points, spin-polarised) and 39 s (45 k-points) on 16 vCPUs (AMD EPYC).", "r²SCAN+rVV10 relaxation (34 atoms, 12 k-points, 9 steps): 38 s on 16 vCPUs (AMD EPYC).", "r²SCAN+rVV10 single point with band energies, 3 runs (34 atoms, 12 k-points): from 51 s (bands at 47 k-points) to 64 s (bands at 56 k-points) on 16 vCPUs (AMD EPYC), summing to 2.9 min.", "Together these used 74 vCPU-minutes."]}}